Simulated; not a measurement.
{"formula": "C4H10Cl2N10Zn", "space_group": "C2/c", "property": "Bader charges", "method": {"name": "r²SCAN+rVV10, with Bader's analysis of the density", "program": "our DFT code", "known_error": "In our tests on over 100 crystals, our DFT code's and VASP's mean charges of an element differed by 0.01 e in the median, and by about 0.3 e at most, in perchlorates, where our DFT code's match a calculation with all the electrons."}, "notes": ["Sites are numbered by element in the order of the structure's list, and are given only where an element's atoms differ by 0.05 e or more.", "A Bader charge is not an oxidation state: in a salt it's usually smaller, and in an alloy it also counts how the atoms share the space.", "Our own script averages the atoms' charges, and gives any maximum of the density on a bond between two like atoms of a non-metal or metalloid to those atoms.", "The remaining notes are on the crystal's structure and ground state.", "In a crystal of molecules, the gap in r²SCAN+rVV10 was typically 35 to 45% narrower than by G₀W₀ in our tests."], "structure": {"cell": {"a": 13.178, "b": 9.514, "c": 10.856, "beta": 122.89}, "sites": [["Zn", "4e", 0, 0.1032, 0.25], ["C", "8f", 0.0289, 0.3517, 0.965], ["C", "8f", 0.1211, 0.2328, 0.5538], ["N", "8f", 0.0237, 0.2163, 0.4186], ["N", "8f", 0.071, 0.2918, 0.0912], ["N", "8f", 0.0901, 0.3196, 0.6287], ["N", "8f", 0.1644, 0.3703, 0.7713], ["N", "8f", 0.2308, 0.1798, 0.611], ["H", "8f", 0.0785, 0.4164, 0.9337], ["H", "8f", 0.1974, 0.2854, 0.8396], ["H", "8f", 0.2055, 0.313, 0.2783], ["H", "8f", 0.2348, 0.4217, 0.777], ["H", "8f", 0.2415, 0.108, 0.5501], ["Cl", "8f", 0.1683, 0.0328, 0.8475]], "relaxed_in": "r²SCAN+rVV10", "starting_structure": "a measured one from the Crystallography Open Database"}, "values": {"mean_charges_e": {"Zn": 1.23, "C": 1.38, "N": -0.94, "H": 0.4, "Cl": -0.7}, "charges_of_unlike_sites_e": {"C1": 1.1, "C2": 1.67, "N1": -0.87, "N2": -0.83, "N3": -0.96, "N4": -0.7, "N5": -1.35, "H1": 0.17, "H2": 0.42, "H3": 0.52, "H4": 0.43, "H5": 0.48}, "mean_basin_volumes_Å3": {"Zn": 12.0, "C": 6.8, "N": 13.8, "H": 3.6, "Cl": 32.2}}, "ground_state": {"method": "r²SCAN+rVV10", "program": "our DFT code", "energy_above_hull_meV_per_atom": 203, "magnetic_order": "none"}, "notes_on_the_results": {"notes": ["The basins leave out 3% of the cell, where the density is under 0.001 electrons per bohr³."]}, "run_times": {"this_property": ["Our DFT code, r²SCAN+rVV10 single point with Bader charges (54 atoms, 64 k-points): 59 s on 16 vCPUs (Intel Xeon)."]}}